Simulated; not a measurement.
{"formula": "MnPdAs6", "space_group": "C2/m", "property": "altermagnetism and spin splitting", "method": {"name": "r²SCAN", "program": "The DFT code and BoltzTraP2 26.3.1", "known_error": "Its classing of a given order agreed with a second analysis for all 137 antiferromagnets in our tests, and r²SCAN overstated the largest splitting by 40% in the one metal that we set against photoemission (Yang et al., arXiv:2405.12575)."}, "notes": ["The remaining notes are on the crystal's structure and ground state.", "r²SCAN can give a metal moments that are too large, or that the real one lacks, and can choose the wrong order."], "structure": {"cell": {"a": 12.153, "b": 8.597, "c": 8.597, "beta": 134.93}, "sites": [["Mn", "4e", 0.25, 0.25, 0], ["Pd", "4f", 0.25, 0.25, 0.5], ["As", "4i", 0.1459, 0, 0.2888], ["As", "4i", 0.1522, 0, 0.0057], ["As", "8j", 0.0046, 0.3554, 0.8552], ["As", "8j", 0.1447, 0.149, 0.6494]], "relaxed_in": "r²SCAN", "starting_structure": "a guess, made by putting other elements into another crystal's structure, and relaxing or resizing it with learned potentials"}, "values": {"is_altermagnet": true, "largest_spin_moment_within_a_sphere_μB": 2.87, "wave_type": "d", "mean_splitting_in_the_top_1_eV_of_filled_states_eV": 0.124, "mean_splitting_in_the_bottom_1_eV_of_empty_states_eV": 0.095, "largest_splitting_in_those_filled_states_eV": 0.582, "largest_spin_polarisation_of_a_current_percent": null, "is_clearly_below_other_sorts_of_order": null, "best_other_order_less_best_altermagnet_meV_per_magnetic_atom": 25}, "ground_state": {"method": "r²SCAN", "program": "dft", "energy_above_hull_meV_per_atom": 35, "magnetic_order": "antiferromagnetic"}, "notes_on_the_results": {"notes": ["In the calculated order, spins are opposed in all of the Mn–Mn pairs at 4.30 Å and in all at 6.08 Å. The real crystal's pattern can be another.", "It is an altermagnet, of d-wave type. No translation or inversion takes one spin's atoms to the other's, but a twofold rotation does. So the two spins' bands are split, with a sign that changes across two surfaces through Γ. Of the orders that were searched, the best that isn't an altermagnet lies 25 meV per Mn higher. That compares the best order of each sort on the structure and k-points of the search's rougher runs, and so leaves out what each gains by relaxing. An order that alternates from cell to cell is no altermagnet. For each of the 5 distinct ways to double the cell, the one that is most like this order was also run, with no atom moved from this order's own relaxed structure. The lowest of those, which alternates across the (2 0 −1) planes, lies 46 meV per Mn higher. The energy that is given for the best other order counts the lowest of the doubled cells too.", "The splittings leave out spin–orbit coupling, and are between each band and the same band of the other spin at its k-point. A mean splitting is over a mesh of 251 k-points that is skewed to keep off the planes where symmetry allows no splitting. The largest splitting found in the top 1 eV of the filled states is 0.58 eV, between −0.82 and −0.23 eV from the Fermi level, at a point near k = (0.11, 0.33, −0.33). Bands are paired in order of energy, which understates a splitting where they cross. By BoltzTraP2, at 300 K and with one relaxation time for both spins, a current is polarised by 4% at most, which is less than the k-mesh resolves. Here k is in the reciprocal axes of the conventional cell."]}, "run_times": {"this_property": ["r²SCAN single point with band energies (16 atoms, 256 k-points, bands at 125 k-points, spin-polarised): 2.8 min on 16 vCPUs (Intel Xeon).", "BoltzTraP2, band interpolation and Boltzmann transport for one spin (16 atoms, 6 bands, 365 irreducible k-points): 2 s on 16 vCPUs (Intel Xeon).", "r²SCAN single point, 6 runs (spin-polarised): from 27 s to 4.0 min (both of those: 32 atoms, 96 k-points) on 16 vCPUs, summing to 12 min.", "Together these used 3.9 vCPU-hours."]}}